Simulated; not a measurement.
{"formula": "PtIn4", "space_group": "I4/mmm", "property": "orbital make-up of the electronic states", "method": {"name": "r²SCAN, with Löwdin's projections of the states", "program": "our DFT code", "known_error": "In our tests on 61 crystals, our DFT code and VASP agreed within 0.05 eV on a centre and 1 point on a share nine times in ten, but another choice of orbitals often changes a share by 10 to 60% of itself, and typically moves a centre by 0.1 eV, or by 0.3 for an early metal's d and 0.7 for a metal's p."}, "notes": ["Our DFT code projects the states on free atoms' orbitals, made orthogonal by Löwdin's method, and our own script averages over energy, so counts and shares are approximate.", "A shell's centre is the mean energy of the middle 80% of its filled states, over all its element's atoms, and its marks are the means around their 10% and 90% points. Its count includes its share of the bonds, so a formally empty shell has one too.", "Energies are from the Fermi level, and states are counted down to −12 eV, or −17 for In 5s and In 5p. A shell may have gaps between its marks, so its centre is a mean and needn't be a level. Weight in a distant band can pull a mark far out, and the centre too.", "Densities of states are of both spins, and are converged to about 5%, except beside narrow peaks and in dips. Those at the Fermi level are averaged over about 0.1 eV, so beside a steep edge they take in its tail.", "The rest of the states lies in shells that aren't named, such as most elements' outer s, or in no orbital, as between the atoms. Most metals' empty p shells aren't projected on, so their neighbours' counts and shares take in part of that weight.", "These states are calculated without spin–orbit coupling, which would split In 5p and Pt 5d."], "caution": "The crystal's structure or ground state is in some doubt; see the notes after the results.", "values": {"filled_shells": {"Pt 5d": {"electrons_per_atom": 9.0, "centre_eV": -3.56, "lower_mark_eV": -5.1, "upper_mark_eV": -2.0}, "In 5s": {"electrons_per_atom": 1.1, "centre_eV": -5.43, "lower_mark_eV": -8.4, "upper_mark_eV": -1.5}, "In 5p": {"electrons_per_atom": 1.9, "centre_eV": -3.16, "lower_mark_eV": -7.4, "upper_mark_eV": -0.4}}, "states_at_the_fermi_level_per_eV_per_atom": 0.42, "mean_states_per_eV_per_atom_in_ranges_from_the_fermi_level": {"−1.5 to 0 eV": 0.47, "−0.3 to 0 eV": 0.49, "0 to 0.3 eV": 0.39, "0 to 1.5 eV": 0.35}, "shares_at_the_fermi_level_percent": {"In 5p": 75, "In 5s": 12, "Pt 5d": 9, "the rest": 4}, "states_at_the_fermi_level_per_eV_per_atom_of_its_element": {"Pt 5d": 0.19, "In 5s": 0.062, "In 5p": 0.4}}, "structure": {"cell": {"a": 4.463, "c": 12.372}, "sites": [["Pt", "2a", 0, 0, 0], ["In", "8g", 0, 0.5, 0.1318]], "relaxed_in": "r²SCAN", "starting_structure": "a calculated one from the Alexandria database"}, "ground_state": {"method": "r²SCAN", "program": "our DFT code", "energy_above_hull_meV_per_atom": 44, "magnetic_order": "none"}, "notes_on_the_results": {"notes": ["Within 1.5 eV of the Fermi level the density of states, per eV and atom and averaged over about 0.1 eV, is highest (0.55) at −0.40 eV. Within 1.5 eV of the Fermi level it is lowest (0.26) at +0.85 eV.", "The remaining notes are on the crystal's structure and ground state.", "The crystal's relaxation began in space group Ccce with 10 atoms in the primitive cell, and ended within 0.03 Å of the higher symmetry of space group I4/mmm.", "The crystal lies 44 meV per atom above another structure of this formula, one from our own calculations in space group R-3m."]}, "run_times": {"this_property": ["Our DFT code, r²SCAN single point with density of states (5 atoms, 9×9×9 k-mesh, 16×16×16 k-mesh for the density of states): 15 s on 16 vCPUs (Intel Xeon)."]}}